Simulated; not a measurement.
{"formula": "TiNb2AuN", "space_group": "P4/mmm", "property": "Mössbauer parameters", "of": {"nucleus": "197Au"}, "method": {"name": "r²SCAN", "program": "dft", "known_error": "Those of linear gold(I) were 11 to 38% too small, and those of square-planar gold(III) up to 1.9 mm/s off, most of all where the measured one is near zero. These runs use the DFT code's usual PAW data, as the ground state did."}, "notes": ["The hyperfine field rests on the calculated magnetic order, leaves out its orbital and dipolar parts, which can be as large, and isn't given as a value. It has hardly been tested at this nucleus, and may be several times off.", "Spin–orbit coupling is left out, which can move the gradients at and beside Au. In our tests it moved some heavy elements' by next to nothing, and Bi's in Bi₂Se₃ by over half.", "The gradients are those of the magnetic state, whose order, uneven filling of the orbitals or slight distortion can give a site a gradient or an asymmetry that the structure's symmetry forbids.", "The line was fitted to shifts from −1.47 to +2.45 mm/s, so one outside that range may be further off."], "caution": "The crystal's structure or ground state is in some doubt; see the notes after the results.", "structure": {"cell": {"a": 4.232, "c": 4.148}, "sites": [["Ti", "1a", 0, 0, 0], ["Nb", "2e", 0, 0.5, 0.5], ["Au", "1c", 0.5, 0.5, 0], ["N", "1b", 0, 0, 0.5]], "relaxed_in": "r²SCAN", "starting_structure": "a calculated one from the Alexandria database"}, "values": {"sites": {"Au": {"isomer_shift_mm_per_s": null, "quadrupole_splitting_mm_per_s": -0.68, "Vzz_1e21_V_per_m2": -6.42, "asymmetry": 0, "Vzz_axis": "along c", "contact_hyperfine_field_T": null}}}, "ground_state": {"method": "r²SCAN", "program": "dft", "energy_above_hull_meV_per_atom": 105, "magnetic_order": "antiferromagnetic"}, "notes_on_the_results": {"notes": ["The parameters are for atoms at rest. Velocities are for the γ ray of 77.3 keV. The splitting has the sign of eQVzz, for the ground level's tabulated quadrupole moment Q of +547 mb (Stone, IAEA, INDC(NDS)-0833, 2021).", "At Au the isomer shift comes out as +4.05 mm/s.", "At Au the calculation gives a contact hyperfine field of zero.", "By Löwdin's projections in the DFT code, Au's d orbitals hold 9.50 electrons, and dxy + dx²−y² − (dxz + dyz)/2 − dz² is 0.00, with z along the axis of Vzz. These counts move charge from anions to cations, so they compare only between sites with like neighbours, and to about 0.03 electron. A positive imbalance makes Vzz more positive, but uneven p orbitals, which aren't counted, often outweigh it.", "The isomer shift is against a source in Pt, from the density at the nucleus by a straight line that is fitted to the measured shifts of 12 sites. It misses those by nearly a fifth of their range, so the shift isn't given as a value.", "The remaining notes are on the crystal's structure and ground state.", "Only some starts reach its moments, and DFT often gives such a metal moments that the real one lacks, so this one's may not be real."]}, "run_times": {"this_property": ["r²SCAN single point with electric field gradients (10 atoms, 2,548 k-points, spin-polarised): 42 s on 16 vCPUs (Intel Xeon).", "r²SCAN single point with electric field gradients on a coarser k-mesh as a check (10 atoms, 1,296 k-points, spin-polarised): 2.7 min on 4 vCPUs (Intel Xeon).", "r²SCAN single point (10 atoms, 576 k-points, spin-polarised): 2.5 min on 4 vCPUs (Intel Xeon).", "Together these used 32 vCPU-minutes."]}}